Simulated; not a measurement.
{"film": "Ru", "face": "Ru(0001)", "precursor": "Ru(dmbd)(CO)3", "co_reactants": ["O3"], "abbreviations": {"dmbd": "2,3-dimethylbutadiene, C6H10"}, "about": "A calculated cycle of thermal atomic layer deposition (ALD), in growth on one face of the film itself, so it says nothing of nucleation on another material. Its values are calculated, and use a measurement only where they say so. The precursor and the process may never have been tried, and volatility wasn't calculated. * marks an adsorbed species, (g) a gas and (s) a solid. Formulas show which atoms are joined, and no multiple bonds.", "caveat": "In rev-vdW-DF2's tests of this slab with Cl, CO and an adatom, a finer k-mesh than the energies' moved an energy of adsorption by up to 0.01 eV (0.5%), a wider cell (where the site was the same) by 0.01 eV (0.6%), and more held layers by 0.07 eV (3.3%), where the percentages are of those energies' mean size.", "series": ["Thermal ALD on Ru(0001) with O3, in which the metal's precursor changes", "Thermal ALD on Ru(0001) from Ru(dmbd)(CO)3, in which the co-reactant changes", "Thermal ALD from Ru(dmbd)(CO)3 and O3, in which the film or its face changes"], "conditions": "Ru(dmbd)(CO)3 at 10 Pa for 2 s, then O3 at 100 Pa for 10 s, each followed by 5 s in vacuum.", "method": {"slab": "The slab was cut from the crystal at rev-vdW-DF2's lattice (a = 2.711, c = 4.276 Å), and is 6.4 Å thick, with its lowest 50% of atoms held.", "dft": "Plane-wave PAW DFT in our DFT code. Each adsorbed fragment and each step was calculated alone on a slab about 11 to 14 Å wide. Learned potentials proposed poses and paths, and rev-vdW-DF2 gave the structures and the adsorbates' harmonic vibrations. r²SCAN+rVV10, optB88-vdW and RPBE are single points on those. optB88-vdW is close kin to rev-vdW-DF2, so their agreement shows little. RPBE has no dispersion, and can leave a molecule unbound on those structures, which acts as a false barrier to its landing, so its kinetics means little for bulky precursors.", "network": "The steps were listed by rule: the loss of each ligand, the scissions of small fragments, chosen transfers of H and of ligands, and the ways to volatile products. A step outside that list may be faster. A metal complex or silane that any of our cycles doses is taken only in the pose in which it lands, even where a step makes it on the face. Some have a form that is lower by 0.2 to about 2 eV, so such a step can be far too slow. A larger ligand breaks down only by the one or two routes that a rough search with the learned potential PET-MAD found easiest, and takes H in one order. That choice matters: for one Ru precursor, adding other cycles' carbon fragments cut the growth 7 to 600 times, and the precursor's own deposition thousands of times.", "rates": "Harmonic transition-state theory, on the adsorbates' own modes less a saddle's lowest, with those under 50 cm⁻¹ raised to that, and ideal gases with their full entropy. There's no tunnelling, and equivalent paths count once. Diffusion and a molecule's landing in its adsorbed state are assumed to have no barrier. An atom joins or leaves a solid, with no barrier, as a bare adatom. On a flat face a lone one usually lies well above the solid, so the last ligand may leave more easily at a real step or island. A metal atom can also do so with one of the face's O, as at a kink, and in a further run with one halogen. Either can give etching, which may or may not be real. Where DFT's layers of a compound film's own elements, or of Al or Zn, gather into islands, atoms also pass straight between those and the solids, which can speed etching as well as growth, though a step's values are a lone adatom's. Other atoms first have to leave theirs.", "simulation": "Our own mean-field rate equations, with 15 sites a nm² and nothing fitted to measurements, ran from the clean face for up to 100 cycles. Residues can go on building up for thousands, so even a growth that isn't marked as still changing may later fall, or stop. By-products never return, one with a metal, Si or B but no C or H leaves no faster than its vapour pressure in that functional allows (where it isn't also a reactant, and the calculated solids and 100 Pa of O2 can make it up; RPBE's is often many powers of ten above the others', and can give false etching), and the face keeps its structure. In a cycle, residues stay on top and block the face, and a solid that their chemical potentials favour is only noted. The precursor was also run by itself, on the steps that all its cycles on this face share, and once more with its metal's carbides, nitrides, oxides and phosphides free to grow and one atomic layer of the film within reach. Any carbon of its own can also become graphite, with no barrier, in a third such run, and in no other. In those three its own O, and its N except on a nitride, are crowded as its other fragments are. No other solid has a surface of its own, so the model can miss the growth of an oxide that ends a real window. The cycles ended sooner only where they repeated exactly, or were very slow to integrate. Any others are marked as still changing if their deposit varied by over 5% plus 0.005 atoms a nm² in the last 30, unless they swing. A swing's mean can depend on the time steps. Bare foreign adatoms that are under 1e-20 a site name no solid, unless the face also holds islands of them, or bare carbon chains.", "crowding": "A fragment's binding weakens as in DFT's layers of it, or of one with the same two or more atoms other than H, and steeply beyond the densest, which a small cell can make too sharp for a large ligand. Any other, and NH3, is raised by the layer's spreading pressure times its van der Waals footprint, and if it's volatile by at most its binding. Any attraction in DFT's layers is left out, unless single atoms gather into islands. A gas with a calculated vapour pressure counts as volatile above 1e-4 Pa, a sharp switch that can itself start or stop the growth. Only this cycle's own layers lend their curves, so another cycle on this face may crowd the same fragment differently. A molecule that may lie on top of the layer takes almost no room, so one that evaporates slowly can pile up past a layer. A metal complex's saddle is raised as its reactants are, and any other by the mean of its two sides. There are no hydrogen bonds between unlike species, so NH3 and H2O are hindered too much. In 5678 of our rev-vdW-DF2 calculations of a fragment or a saddle in a layer of another, made after this rule was chosen, the mean rise was 0.52 eV, and 0.80 eV by this rule, whose mean error was 0.50 eV (77% of the rises' mean size). 40% of those layers were of O, CO, Cl or F, and 75% on pure metals. A full layer can jam, since a step's products need their whole size in it, which can give a false lack of growth. Growth can be very sensitive to those sizes: making one residue 7% smaller cut one cycle's a hundredfold, and giving fragments that differ only in H their own sizes, in place of one, moved some onsets by over 200 K, in several functionals alike. The model also assumes that H crowds only H, that bare metal atoms crowd only each other, that a co-reactant's own O, N, halogen, Si, B, Al or Zn species crowd only each other (but for O beside a halide or oxide precursor), and that all the rest crowd each other. In DFT's layers those groups do crowd each other. The assumption stands in for a real layer's defects and for reactions on top of it, so the groups' amounts can add up to more than a real face holds. One further run has a single group. Where a layer was calculated in two cells, and its lone fragment binds more strongly in the wider one than in the narrower, that gain is left out, as is any smaller repulsion."}, "checks_against_measurements": ["This model missed our pass mark against published processes (70% of each outcome right, and temperatures within 50 K, better than guessing their median and 75% in order). So did an earlier version, whose cases guided its changes. It ran at its own doses, on flat faces, and is fitted to no case, but wasn't built blind to any. Growth counted, self-limited or not, at any temperature that the paper tried, unless one foreign solid stayed favoured. The figures are rev-vdW-DF2's. Its new cases are too few for a pass. Of 6 processes that grew the metal, it grew it in 3, but all of those are just old cases with one more dose. In 6 that grew an oxide or a nitride, it grew no metal, but nothing else either. For 7 precursors, its temperatures of decomposition were a mean 219 K from the published ones (42% of the absolute temperature; +162 K with its sign), or 120 K (23%; +40 K) if their carbon can become graphite, against 85 K for guessing their median. Many of the published ones are only upper bounds, and one is disputed. On the old cases, which are no test of the changes, it grew the metal in 19 of the 24 that did (RPBE in 4, and rev-vdW-DF2 in 2 if every adsorbate crowds every other), and wrongly in 3 of the 11 that didn't. It was off by 78 K (16%; +58 K) in 18 lowest reported temperatures of growth, against 47 K for guessing, and by 267 K (50%; +255 K) in 8 of decomposition, or 126 K (24%; +37 K) with graphite, against 86 K. Temperatures outside 50 to 650 °C count as those ends, and without graphite 9 of the 15 precursors didn't decompose below 650 °C. Most of the processes that grew the metal burn the ligands of Ru, Rh or Ir, and none confirms the model's growth from a chloride, or of a silicide or an aluminide.", "Against the tabulated enthalpies of 26 whole reactions of 12 precursors (halides, carbonyls and RuO₄), for each molecule of precursor, the mean absolute error was 1.57 eV (47% of the mean size) in rev-vdW-DF2, 1.59 (47%) in r²SCAN+rVV10, 1.94 (57%) in optB88-vdW and 1.76 (52%) in RPBE. Every one was too far uphill in every method, so the methods' spread doesn't show this error. VASP repeated three of them in all but RPBE, and was a further 0.05 to 0.36 eV uphill (2% to 13% of the error). In rev-vdW-DF2, 93 differences between them of over 0.3 eV (5.1 on average) were 15% off, and 95% had the right sign. So rev-vdW-DF2 missed our pass mark (0.5 eV and 15%). For 3 that burn two precursors' ligands, the mean absolute error was 5.53 eV (8.9% of the mean size) in rev-vdW-DF2, 4.46 (7.1%) in r²SCAN+rVV10, 5.67 (9.1%) in optB88-vdW and 4.88 (7.8%) in RPBE. So rev-vdW-DF2 missed our pass mark (the same).", "Against 15 barriers of small molecules on Ru, Rh, Ir and NiAl, derived from measurements (three are those of functionals that match molecular beams, one of them RPBE), the mean absolute error was 0.41 eV (46% of the mean size) in rev-vdW-DF2, 0.50 (55%) in r²SCAN+rVV10, 0.35 (39%) in optB88-vdW and 0.16 (18%) in RPBE. On average rev-vdW-DF2 put the 7 from the gas 0.56 eV (77%) too low, the 5 splittings on the surface 0.29 eV (31%) too low and the 3 recombinations 0.28 eV (22%) too high. In rev-vdW-DF2, 29 differences between them of over 0.2 eV (0.87 on average) were 58% off, and 86% had the right sign. So rev-vdW-DF2 missed our pass mark (0.2 eV and 25%, with differences under 50% off and 85% right in sign). RPBE met it. Trends between faces are barely tested. No measured case had a halogen, a precursor or a large ligand, or was on Mo or a silicide.", "Against 9 binding energies of H, O and small molecules on Ru, Rh and Ir, derived from measurements, the mean absolute error was 0.33 eV (29% of the mean size) in rev-vdW-DF2, 0.49 (43%) in r²SCAN+rVV10, 0.33 (29%) in optB88-vdW and 0.29 (25%) in RPBE. In rev-vdW-DF2, all of them were too strong. RPBE's error is mostly that of NH₃ and two alkanes, which it binds too weakly or not at all. In rev-vdW-DF2, 7 differences between them of over 0.2 eV (0.61 on average) were 25% off, and 100% had the right sign. So rev-vdW-DF2 missed our pass mark (0.2 eV and 25%, with differences under 50% off and 85% right in sign). Trends between faces are barely tested. No measured case had a halogen, a precursor or a large ligand, or was on Mo or a compound."], "this_network": {"fragments": 89, "steps": {"with a saddle": 152, "with no saddle on their lowest proposed path": 5, "with an estimated top": 5, "dropped, since a fragment of theirs falls apart by itself": 1}, "layers": 11}, "how_steps_are_given": "Each functional's list is the reaction energy and the barrier (electronic, in eV), and log10 of the rate constant per second at 200, 300 and 400 °C. All are for the bare face, and count from reactants that lie apart, so crowding changes them. A rate is the constant times each reactant's coverage, and a landing's is for one site at its dose's pressure. The bonds and the prefactor are rev-vdW-DF2's, and the prefactor goes with the electronic barrier at 300 °C. The lists of fastest steps rank only scissions, chosen transfers and desorption, and not additions or most other reverse steps, which may be faster.", "cycle": {"simulation": "rev-vdW-DF2's at 325 °C", "outcome": "self-limited growth", "its last cycle's balance for each Ru atom, to two figures, without traces but with side reactions, which an endless supply of gas can make huge": "Ru(dmbd)(CO)3(g) + 4.6e+06 O3(g) → Ru(s) + 6.3 CO2(g) + 2.7 CO(g) + 4.9 H2(g) + 6.8e+06 O2(g) + 0.1 H2O(g)", "route": "One closed route along that cycle's net flows, for one unit of Ru. Others run beside it, so its net reaction needn't be the balance.", "net": {"reaction": "Ru(dmbd)(CO)3(g) + 15 O3(g) → Ru(s) + 9 CO2(g) + 5 H2(g) + 15 O2(g)", "electronic energy, and free energy at 200, 300 and 400 °C with each gas at 1 bar, in eV": {"rev-vdW-DF2": [-49.42, -58.18, -59.88, -61.56], "r²SCAN+rVV10": [-56.06, -64.82, -66.52, -68.19], "optB88-vdW": [-50.25, -59.01, -60.71, -62.39], "RPBE": [-51.64, -60.4, -62.1, -63.77]}, "agreement": "The functionals agree on the sign at 300 °C, where they differ by up to 6.64 eV, or 11% of its mean size.", "by_other_methods": {"about": "Enthalpy at 298 K, partly from measurement. The gases and the solid's free atoms are in each method, in Gaussians, with rev-vdW-DF2's vibrations. The atoms condense by their elements' measured enthalpies of sublimation (CRC Handbook, 2000), and a compound forms from its elements in rev-vdW-DF2. It has no spin–orbit coupling, whose lowering of a heavy atom would put deposition further downhill. No rate or simulation uses it. Against the tabulated enthalpies of 12 reductions of gaseous halides and oxides by H₂, the mean absolute error was 0.46 eV (20% of the mean size) in ωB97M-V, 0.55 (23%) in ωB97M(2) and 0.35 (15%) in CCSD(T). So ωB97M-V missed our pass mark (0.5 eV and 15%). On the 26 reactions by which the slabs' methods were checked, the mean absolute error was 0.72 eV (21% of the mean size) in ωB97M-V, 0.85 (25%) in ωB97M(2) and 0.32 (9.4%) in CCSD(T). On the 3 that burn ligands, the mean absolute error was 1.68 eV (2.7% of the mean size) in ωB97M-V, 1.68 (2.7%) in ωB97M(2) and 0.32 (2.1%) in CCSD(T) (on the 1 that gave a value). No scored case had Rh or Ir.", "enthalpy_at_25_°C_eV": {"CCSD(T)": -54.91, "ωB97M-V": -59.94, "ωB97M(2)": -58.69}}}, "doses": [{"dose": "Ru(dmbd)(CO)3", "sum": "Ru(dmbd)(CO)3(g) + 5 O* → Ru(s) + CH2C(C)CC* + 4 CO2(g) + 4 H2(g)", "steps": [{"step": "Ru(dmbd)(CO)3(g) → Ru(dmbd)(CO)3*", "rev-vdW-DF2": [-3.77, 0.0, 3.7, 3.7, 3.6], "r²SCAN+rVV10": [-4.39, 0.0, 3.7, 3.7, 3.6], "optB88-vdW": [-3.63, 0.0, 3.7, 3.7, 3.6], "RPBE": [-0.92, 0.0, 3.7, 3.7, 3.6]}, {"step": "Ru(dmbd)(CO)3* → Ru(CH3C(CH)C(CH2)CH3)(CO)3* + H*", "note": "Its top is the highest of several saddles.", "rev-vdW-DF2": [-0.33, 0.28, 12.8, 12.9, 13.0], "r²SCAN+rVV10": [-0.41, 0.17, 13.0, 13.1, 13.1], "optB88-vdW": [-0.18, 0.41, 11.4, 11.7, 12.0], "RPBE": [-0.36, 0.57, 9.6, 10.3, 10.8], "bonds_at_the_saddle": "C–H 1.59 Å", "log10_prefactor": 15.3}, {"step": "Ru(CH3C(CH)C(CH2)CH3)(CO)3* → Ru(CO)3* + CH3C(CH)C(CH2)CH3*", "rev-vdW-DF2": [-0.63, 0.07, 11.8, 12.0, 12.1], "r²SCAN+rVV10": [-0.69, 0.11, 11.4, 11.6, 11.8], "optB88-vdW": [-0.53, 0.0, 12.7, 12.7, 12.7], "RPBE": [-0.53, 0.0, 13.0, 13.1, 13.1], "bonds_at_the_saddle": "Ru–C 2.80 Å", "log10_prefactor": 12.6}, {"step": "CH3C(CH)C(CH2)CH3* → CH3C(C)C(CH2)CH3* + H*", "rev-vdW-DF2": [-0.33, 0.25, 11.4, 11.7, 12.0], "r²SCAN+rVV10": [-0.37, 0.25, 11.4, 11.8, 12.0], "optB88-vdW": [-0.31, 0.27, 11.2, 11.6, 11.8], "RPBE": [-0.33, 0.25, 11.4, 11.7, 12.0], "bonds_at_the_saddle": "C–H 1.59 Å", "log10_prefactor": 13.9}, {"step": "CH3C(C)C(CH2)CH3* → CH3C(C)C(CH)CH3* + H*", "rev-vdW-DF2": [-0.56, 0.18, 12.2, 12.4, 12.5], "r²SCAN+rVV10": [-0.62, 0.16, 12.5, 12.6, 12.7], "optB88-vdW": [-0.47, 0.27, 11.3, 11.6, 11.9], "RPBE": [-0.53, 0.21, 11.9, 12.1, 12.3], "bonds_at_the_saddle": "C–H 1.49 Å", "log10_prefactor": 14.0}, {"step": "CH3C(C)C(CH)CH3* → CH3C(C)C(C)CH3* + H*", "rev-vdW-DF2": [-0.27, 0.3, 11.0, 11.4, 11.7], "r²SCAN+rVV10": [-0.29, 0.31, 10.9, 11.3, 11.6], "optB88-vdW": [-0.24, 0.33, 10.6, 11.1, 11.4], "RPBE": [-0.27, 0.3, 10.9, 11.4, 11.7], "bonds_at_the_saddle": "C–H 1.59 Å", "log10_prefactor": 14.0}, {"step": "CH3C(C)C(C)CH3* → CH3C(C)C(C)CH2* + H*", "rev-vdW-DF2": [-0.09, 0.78, 6.2, 7.3, 8.2], "r²SCAN+rVV10": [-0.2, 0.73, 6.6, 7.7, 8.5], "optB88-vdW": [0.01, 0.88, 5.0, 6.4, 7.4], "RPBE": [0.14, 0.99, 3.9, 5.5, 6.6], "bonds_at_the_saddle": "C–H 1.47 Å", "log10_prefactor": 14.2}, {"step": "CH3C(C)C(C)CH2* → CH2C(C)C(C)CH2* + H*", "rev-vdW-DF2": [-0.02, 0.9, 4.7, 6.1, 7.1], "r²SCAN+rVV10": [-0.12, 0.86, 5.1, 6.4, 7.4], "optB88-vdW": [0.08, 1.0, 3.7, 5.3, 6.4], "RPBE": [0.23, 1.12, 2.4, 4.2, 5.5], "bonds_at_the_saddle": "C–H 1.45 Å", "log10_prefactor": 14.0}, {"step": "CH2C(C)C(C)CH2* + O* → CH2C(C)C(C)CH2O*", "rev-vdW-DF2": [1.21, 1.69, -4.7, -1.6, 0.6], "r²SCAN+rVV10": [1.38, 1.95, -7.5, -3.9, -1.3], "optB88-vdW": [1.19, 1.63, -4.1, -1.1, 1.0], "RPBE": [1.18, 1.66, -4.4, -1.3, 0.8], "bonds_at_the_saddle": "C–O 1.99 Å", "log10_prefactor": 13.3}, {"step": "CH2C(C)C(C)CH2O* → CH2C(C)C(C)CHO* + H*", "rev-vdW-DF2": [-0.28, 0.91, 5.0, 6.4, 7.5], "r²SCAN+rVV10": [-0.37, 0.9, 5.0, 6.5, 7.5], "optB88-vdW": [-0.18, 1.0, 4.0, 5.6, 6.7], "RPBE": [-0.22, 1.03, 3.7, 5.3, 6.5], "bonds_at_the_saddle": "C–H 1.59 Å", "log10_prefactor": 14.4}, {"step": "CH2C(C)C(C)CHO* → CH2C(C)C(C)CO* + H*", "rev-vdW-DF2": [0.16, 0.79, 6.8, 8.1, 9.0], "r²SCAN+rVV10": [0.16, 0.87, 6.0, 7.4, 8.4], "optB88-vdW": [0.19, 0.79, 6.9, 8.1, 9.0], "RPBE": [-0.05, 0.58, 9.0, 9.9, 10.5], "bonds_at_the_saddle": "C–H 1.56 Å", "log10_prefactor": 15.0}, {"step": "CH2C(C)C(C)CO* → CH2C(C)CC* + CO*", "rev-vdW-DF2": [-0.51, 0.65, 6.9, 8.1, 8.9], "r²SCAN+rVV10": [-0.61, 0.71, 6.3, 7.5, 8.4], "optB88-vdW": [-0.54, 0.61, 7.3, 8.4, 9.1], "RPBE": [-0.62, 0.71, 6.3, 7.5, 8.4], "bonds_at_the_saddle": "C–C 2.05 Å", "log10_prefactor": 13.8}, {"step": "Ru(CO)3* → Ru(CO)2* + CO*", "note": "Its top isn't a converged saddle, but is held where a learned potential's was.", "rev-vdW-DF2": [-0.11, 0.21, 11.0, 11.3, 11.6], "r²SCAN+rVV10": [-0.18, 0.24, 10.7, 11.1, 11.4], "optB88-vdW": [-0.08, 0.23, 10.8, 11.2, 11.5], "RPBE": [-0.05, 0.26, 10.4, 10.9, 11.2], "log10_prefactor": 13.2}, {"step": "Ru(CO)2* → Ru(CO)* + CO*", "rev-vdW-DF2": [0.18, 0.41, 9.1, 9.9, 10.5], "r²SCAN+rVV10": [0.25, 0.51, 8.0, 9.0, 9.7], "optB88-vdW": [0.07, 0.33, 10.0, 10.6, 11.1], "RPBE": [-0.23, 0.13, 12.1, 12.4, 12.6], "bonds_at_the_saddle": "Ru–O 3.27 Å", "log10_prefactor": 13.5}, {"step": "Ru(CO)* → Ru* + CO*", "rev-vdW-DF2": [-0.19, 0.27, 10.0, 10.5, 10.9], "r²SCAN+rVV10": [-0.21, 0.27, 9.9, 10.5, 10.8], "optB88-vdW": [-0.22, 0.26, 10.1, 10.5, 10.9], "RPBE": [-0.22, 0.31, 9.6, 10.2, 10.6], "bonds_at_the_saddle": "Ru–C 2.84 Å", "log10_prefactor": 12.9}, {"step": "CO* + O* → CO2*", "times": "4", "rev-vdW-DF2": [1.39, 1.67, -4.9, -1.8, 0.4], "r²SCAN+rVV10": [1.45, 1.85, -6.7, -3.3, -0.9], "optB88-vdW": [1.46, 1.68, -5.0, -1.9, 0.3], "RPBE": [1.5, 1.68, -4.9, -1.8, 0.3], "bonds_at_the_saddle": "O–C 1.69 Å", "log10_prefactor": 12.9}, {"step": "CO2* → CO2(g)", "times": "4", "rev-vdW-DF2": [0.5, 0.5, 10.9, 11.8, 12.4], "r²SCAN+rVV10": [0.74, 0.74, 8.3, 9.7, 10.6], "optB88-vdW": [0.45, 0.45, 11.4, 12.2, 12.8], "RPBE": [-0.37, 0.0, 13.0, 13.1, 13.1], "log10_prefactor": 16.2}, {"step": "2 H* → H2*, with no saddle by assumption", "times": "4", "note": "Many starts of H2* fell apart as they relaxed on the learned potential PET-MAD, so the simulation lets it split and rejoin with no saddle, beside any path that has one. DFT didn't test that.", "reaction_energy_eV": {"rev-vdW-DF2": 0.71, "r²SCAN+rVV10": 0.77, "optB88-vdW": 0.67, "RPBE": 0.66}}, {"step": "H2* → H2(g)", "times": "4", "rev-vdW-DF2": [0.52, 0.52, 9.1, 9.9, 10.5], "r²SCAN+rVV10": [0.69, 0.69, 7.3, 8.5, 9.3], "optB88-vdW": [0.44, 0.44, 9.9, 10.6, 11.1], "RPBE": [0.28, 0.28, 11.6, 12.0, 12.3], "log10_prefactor": 14.5}, {"step": "Ru* → Ru(s)", "reaction_energy_eV": {"rev-vdW-DF2": -1.34, "r²SCAN+rVV10": -1.37, "optB88-vdW": -1.26, "RPBE": -1.24}}]}, {"dose": "O3", "sum": "CH2C(C)CC* + 15 O3(g) → 5 CO2(g) + H2(g) + 15 O2(g) + 5 O*", "steps": [{"step": "CH2C(C)CC* → CH2CCC* + C*", "rev-vdW-DF2": [-0.16, 1.26, 0.9, 3.1, 4.7], "r²SCAN+rVV10": [-0.24, 1.39, -0.6, 1.9, 3.7], "optB88-vdW": [-0.17, 1.22, 1.3, 3.5, 5.0], "RPBE": [-0.15, 1.09, 2.7, 4.6, 6.0], "bonds_at_the_saddle": "C–C 1.91 Å", "log10_prefactor": 14.2}, {"step": "CH2CCC* → CHCCC* + H*", "rev-vdW-DF2": [-0.12, 0.62, 8.1, 9.0, 9.7], "r²SCAN+rVV10": [-0.19, 0.59, 8.4, 9.3, 9.9], "optB88-vdW": [-0.02, 0.71, 7.1, 8.2, 9.0], "RPBE": [0.0, 0.72, 7.0, 8.1, 8.9], "bonds_at_the_saddle": "C–H 1.50 Å", "log10_prefactor": 14.5}, {"step": "CHCCC* → CHC* + C2*", "rev-vdW-DF2": [-0.2, 1.25, -0.1, 2.2, 3.7], "r²SCAN+rVV10": [-0.32, -0.2, 2.0, 3.6], "optB88-vdW": [-0.15, 1.34, -1.0, 1.4, 3.1], "RPBE": [-0.18, 1.29, -0.4, 1.9, 3.5], "bonds_at_the_saddle": "C–C 1.91 Å", "log10_prefactor": 13.2}, {"step": "O3(g) → O2* + O*", "times": "15", "note": "No minimum was found for O3*, whose pieces stand for it.", "rev-vdW-DF2": [-5.37, 0.0, 5.1, 5.0, 5.0], "r²SCAN+rVV10": [-5.83, 0.0, 5.1, 5.0, 5.0], "optB88-vdW": [-5.46, 0.0, 5.1, 5.0, 5.0], "RPBE": [-4.38, 0.0, 5.1, 5.0, 5.0]}, {"step": "CHC* + O* → CHCO*", "rev-vdW-DF2": [0.84, 2.14, -9.6, -5.6, -2.8], "r²SCAN+rVV10": [0.98, 2.37, -12.0, -7.6, -4.5], "optB88-vdW": [0.85, 2.1, -9.2, -5.3, -2.5], "RPBE": [0.65, 2.05, -8.7, -4.9, -2.2], "bonds_at_the_saddle": "C–O 1.81 Å", "log10_prefactor": 13.2}, {"step": "CHCO* → CO* + CH*", "rev-vdW-DF2": [-0.89, 0.36, 10.0, 10.6, 11.1], "r²SCAN+rVV10": [-0.95, 0.43, 9.3, 10.1, 10.6], "optB88-vdW": [-0.99, 0.34, 10.2, 10.8, 11.3], "RPBE": [-1.11, 0.26, 11.1, 11.5, 11.9], "bonds_at_the_saddle": "C–C 1.74 Å", "log10_prefactor": 13.8}, {"step": "C2* + O* → CCO*", "rev-vdW-DF2": [0.15, 2.1, -9.1, -5.2, -2.5], "r²SCAN+rVV10": [0.38, 2.34, -11.6, -7.3, -4.2], "optB88-vdW": [0.06, 2.11, -9.2, -5.3, -2.5], "RPBE": [-0.3, 2.02, -8.3, -4.5, -1.9], "bonds_at_the_saddle": "C–O 1.78 Å", "log10_prefactor": 13.3}, {"step": "CCO* → CO* + C*", "rev-vdW-DF2": [-0.63, 0.38, 9.0, 9.6, 10.0], "r²SCAN+rVV10": [-0.81, 0.31, 9.7, 10.2, 10.6], "optB88-vdW": [-0.62, 0.43, 8.4, 9.2, 9.7], "RPBE": [-0.59, 0.44, 8.4, 9.1, 9.6], "bonds_at_the_saddle": "C–C 1.76 Å", "log10_prefactor": 13.0}, {"step": "O2* → O2(g)", "times": "15", "rev-vdW-DF2": [1.0, 1.0, 5.8, 7.5, 8.7], "r²SCAN+rVV10": [0.82, 0.82, 7.7, 9.1, 10.1], "optB88-vdW": [1.02, 1.02, 5.5, 7.3, 8.5], "RPBE": [0.36, 0.36, 12.6, 13.1, 13.1], "log10_prefactor": 16.3}, {"step": "CH* → C* + H*", "rev-vdW-DF2": [0.05, 0.84, 5.2, 6.6, 7.6], "r²SCAN+rVV10": [-0.04, 0.82, 5.4, 6.8, 7.8], "optB88-vdW": [0.11, 0.9, 4.6, 6.1, 7.2], "RPBE": [0.12, 0.9, 4.7, 6.2, 7.2], "bonds_at_the_saddle": "C–H 1.62 Å", "log10_prefactor": 14.1}, {"step": "C* + O* → CO*", "times": "3", "rev-vdW-DF2": [0.25, 2.28, -10.4, -6.1, -3.2], "r²SCAN+rVV10": [0.44, 2.51, -12.7, -8.1, -4.8], "optB88-vdW": [0.18, 2.3, -10.6, -6.3, -3.3], "RPBE": [-0.21, 2.21, -9.6, -5.5, -2.6], "bonds_at_the_saddle": "C–O 1.77 Å", "log10_prefactor": 13.9}, {"step": "CO* + O* → CO2*", "times": "5", "values": "as above"}, {"step": "CO2* → CO2(g)", "times": "5", "values": "as above"}, {"step": "2 H* → H2*, with no saddle by assumption", "values": "as above"}, {"step": "H2* → H2(g)", "values": "as above"}]}]}, "competing_reactions": {"fastest_steps_of_each_reactant_and_ligand": {"Ru(dmbd)(CO)3*": [{"step": "Ru(dmbd)(CO)3* → Ru(CH3C(CH)C(CH2)CH3)(CO)3* + H*", "values": "as above"}, {"step": "Ru(dmbd)(CO)3* → Ru(dmbd)(CO)2* + CO*", "rev-vdW-DF2": [-0.43, 0.2, 10.1, 10.6, 10.9], "r²SCAN+rVV10": [-0.44, 0.17, 10.5, 10.9, 11.1], "optB88-vdW": [-0.41, 0.27, 9.4, 10.0, 10.4], "RPBE": [-0.95, 0.0, 12.6, 12.6, 12.6], "bonds_at_the_saddle": "Ru–C 2.49 Å", "log10_prefactor": 12.4}, {"step": "Ru(dmbd)(CO)3* → Ru(CO)3* + dmbd*", "note": "Its top isn't a converged saddle, but is held where a learned potential's was.", "rev-vdW-DF2": [-0.54, 0.3, 2.7, 4.3], "r²SCAN+rVV10": [-0.63, 1.33, -0.3, 2.1, 3.9], "optB88-vdW": [-0.34, 1.31, -0.1, 2.3, 4.0], "RPBE": [-0.5, 1.12, 1.9, 4.0, 5.4], "log10_prefactor": 13.8}, {"step": "Ru(dmbd)(CO)3* → Ru(dmbd)(CO)3(g)", "rev-vdW-DF2": [3.77, 3.77, -20.1, -13.1, -8.2], "r²SCAN+rVV10": [4.39, 4.39, -26.7, -18.5, -12.8], "optB88-vdW": [3.63, 3.63, -18.7, -11.9, -7.1], "RPBE": [0.92, 0.92, 10.2, 12.0, 13.1], "log10_prefactor": 20.1}], "dmbd*": [{"step": "dmbd* → CH3C(CH)C(CH2)CH3* + H*", "rev-vdW-DF2": [-0.42, 0.22, 11.9, 12.1, 12.3], "r²SCAN+rVV10": [-0.47, 0.22, 11.8, 12.1, 12.3], "optB88-vdW": [-0.37, 0.27, 11.4, 11.7, 11.9], "RPBE": [-0.39, 0.25, 11.5, 11.8, 12.0], "bonds_at_the_saddle": "C–H 1.56 Å", "log10_prefactor": 14.0}, {"step": "dmbd* + O* → CH3C(CH)C(CH2)CH3* + OH*", "rev-vdW-DF2": [0.31, 1.32, 0.5, 2.8, 4.4], "r²SCAN+rVV10": [0.34, 1.42, -0.6, 1.9, 3.6], "optB88-vdW": [0.32, 1.37, 0.0, 2.3, 4.0], "RPBE": [0.28, 1.35, 0.2, 2.6, 4.2], "bonds_at_the_saddle": "C–H 1.50 Å, H–O 1.28 Å", "log10_prefactor": 14.4}, {"step": "dmbd* → dmbd(g)", "rev-vdW-DF2": [2.54, 2.54, -9.0, -4.2, -0.8], "r²SCAN+rVV10": [2.95, 2.95, -13.4, -7.8, -3.9], "optB88-vdW": [2.28, 2.28, -6.2, -1.9, 1.1], "RPBE": [0.68, 0.68, 10.8, 12.2, 13.1], "log10_prefactor": 18.2}], "CO*": [{"step": "CO* → CO(g)", "rev-vdW-DF2": [2.03, 2.03, -5.3, -1.7, 0.8], "r²SCAN+rVV10": [2.22, 2.22, -7.3, -3.4, -0.6], "optB88-vdW": [1.99, 1.99, -4.8, -1.3, 1.1], "RPBE": [1.65, 1.65, -1.2, 1.7, 3.7], "log10_prefactor": 16.2}, {"step": "CO* → C* + O*", "rev-vdW-DF2": [-0.25, 2.03, -8.7, -5.1, -2.5], "r²SCAN+rVV10": [-0.44, 2.07, -9.1, -5.4, -2.8], "optB88-vdW": [-0.18, 2.13, -9.8, -5.9, -3.2], "RPBE": [0.21, 2.42, -12.9, -8.5, -5.4], "bonds_at_the_saddle": "C–O 1.77 Å", "log10_prefactor": 12.8}]}, "the_precursor_alone": {"about": "One dose and purge of the precursor on the clean face at 400 °C, in rev-vdW-DF2's simulation.", "gases_given_off_less_taken_up_per_nm2": {"H2(g)": 8.7, "CO(g)": 8.7, "Ru(dmbd)(CO)3(g)": -2.9, "C2H2(g)": 0.25}, "left_on_each_nm2": {"CH3C(C)CCH*": 2.7, "C2*": 1.5, "CH*": 0.096, "CHC*": 0.061}, "one_of_its_routes": "Ru(dmbd)(CO)3(g) → Ru(s) + CH3C(C)CCH* + 1/2 C2H2(g) + 3 CO(g) + 5/2 H2(g)", "steps": [{"step": "Ru(dmbd)(CO)3(g) → Ru(dmbd)(CO)3*", "values": "as above"}, {"step": "Ru(dmbd)(CO)3* → Ru(CH3C(CH)C(CH2)CH3)(CO)3* + H*", "values": "as above"}, {"step": "Ru(CH3C(CH)C(CH2)CH3)(CO)3* → Ru(CO)3* + CH3C(CH)C(CH2)CH3*", "values": "as above"}, {"step": "CH3C(CH)C(CH2)CH3* → CH3C(C)C(CH2)CH3* + H*", "values": "as above"}, {"step": "CH3C(C)C(CH2)CH3* → CH3C(C)C(CH)CH3* + H*", "values": "as above"}, {"step": "CH3C(C)C(CH)CH3* → CH3C(C)CCH3* + CH*", "rev-vdW-DF2": [0.05, 0.79, 4.9, 6.4, 7.4], "r²SCAN+rVV10": [-0.07, 0.83, 4.5, 6.0, 7.1], "optB88-vdW": [0.05, 0.81, 4.8, 6.2, 7.3], "RPBE": [0.14, 0.83, 4.5, 6.0, 7.1], "bonds_at_the_saddle": "C–C 1.94 Å", "log10_prefactor": 13.3}, {"step": "Ru(CO)3* → Ru(CO)2* + CO*", "values": "as above"}, {"step": "CH3C(C)CCH3* → CH3C(C)CCH2* + H*", "rev-vdW-DF2": [-0.33, 0.33, 10.5, 10.9, 11.2], "r²SCAN+rVV10": [-0.35, 0.35, 10.2, 10.7, 11.1], "optB88-vdW": [-0.26, 0.41, 9.7, 10.2, 10.7], "RPBE": [-0.22, 0.42, 9.6, 10.2, 10.6], "bonds_at_the_saddle": "C–H 1.55 Å", "log10_prefactor": 13.8}, {"step": "CH3C(C)CCH2* → CH3C(C)CCH* + H*", "rev-vdW-DF2": [-0.32, 0.38, 10.3, 10.9, 11.2], "r²SCAN+rVV10": [-0.39, 0.34, 10.7, 11.2, 11.5], "optB88-vdW": [-0.21, 0.48, 9.3, 10.0, 10.5], "RPBE": [-0.26, 0.42, 9.9, 10.5, 10.9], "bonds_at_the_saddle": "C–H 1.52 Å", "log10_prefactor": 14.2}, {"step": "Ru(CO)2* → Ru(CO)* + CO*", "values": "as above"}, {"step": "Ru(CO)* → Ru* + CO*", "values": "as above"}, {"step": "CO* → CO(g)", "times": "3", "values": "as above"}, {"step": "2 CH* → C2H2*", "times": "1/2", "rev-vdW-DF2": [0.42, 1.22, -0.2, 2.1, 3.7], "r²SCAN+rVV10": [0.53, 1.34, -1.6, 1.0, 2.7], "optB88-vdW": [0.45, 1.23, -0.4, 2.0, 3.6], "RPBE": [0.38, 1.17, 0.3, 2.5, 4.1], "bonds_at_the_saddle": "C–C 2.09 Å", "log10_prefactor": 12.8}, {"step": "C2H2* → C2H2(g)", "times": "1/2", "rev-vdW-DF2": [3.22, 3.22, -17.1, -11.2, -7.1], "r²SCAN+rVV10": [3.5, 3.5, -20.1, -13.7, -9.2], "optB88-vdW": [3.0, 3.0, -14.8, -9.3, -5.5], "RPBE": [2.42, 2.42, -8.7, -4.2, -1.1], "log10_prefactor": 17.1}, {"step": "2 H* → H2*, with no saddle by assumption", "times": "5/2", "values": "as above"}, {"step": "H2* → H2(g)", "times": "5/2", "values": "as above"}, {"step": "Ru* → Ru(s)", "values": "as above"}]}, "by_thermodynamics": {"about": "Each reactant's most favourable overall reaction by itself or with the film, whatever its rate, among the calculated solids and this network's gases, by rev-vdW-DF2's free energy at 300 °C.", "Ru(dmbd)(CO)3": {"reaction": "Ru(dmbd)(CO)3(g) → Ru(s) + 5 C(s) + 3/2 CO2(g) + 5/2 CH4(g)", "electronic energy, and free energy at 200, 300 and 400 °C with each gas at 1 bar, in eV": {"rev-vdW-DF2": [-3.3, -4.96, -5.27, -5.58], "r²SCAN+rVV10": [-3.36, -5.02, -5.33, -5.63], "optB88-vdW": [-3.24, -4.9, -5.21, -5.51], "RPBE": [-2.76, -4.42, -4.73, -5.03]}, "agreement": "The functionals agree on the sign at 300 °C, where they differ by up to 0.60 eV, or 12% of its mean size."}, "O3": {"reaction": "3/2 Ru(s) + O3(g) → 3/2 RuO2(s)", "electronic energy, and free energy at 200, 300 and 400 °C with each gas at 1 bar, in eV": {"rev-vdW-DF2": [-6.59, -5.51, -5.3, -5.09], "r²SCAN+rVV10": [-7.4, -6.32, -6.11, -5.9], "optB88-vdW": [-7.05, -5.96, -5.75, -5.54], "RPBE": [-5.23, -4.15, -3.94, -3.73]}, "agreement": "The functionals agree on the sign at 300 °C, where they differ by up to 2.17 eV, or 41% of its mean size."}}, "decomposition_in_the_gas": {"method": "Single points in Gaussian bases in our DFT code, on PBE0-D3(BJ) structures, for the single steps that a search with the learned potential OrbMol-v2 found likeliest. Saddles have transition-state theory's rates, and bonds that break without one a ceiling, from rejoining at every collision. The rates are for 10 Pa of the vapour in 100 Pa of N2, and are forward ones alone, so less is lost where the products rejoin. Surfaces, chains and routes of several steps aren't counted, and can be far faster. Against 5 measured rates of silanes' and aluminium alkyls' eliminations at high pressure, the rates were off by a mean factor of 18.1 in ωB97M-V, 19.8 in PBE0-D3(BJ) and 86.0 in r²SCAN-D4. As free-energy barriers, in ωB97M-V, 8 differences between them of over 0.2 eV (0.68 on average) were 29% off, and 100% had the right sign. So ωB97M-V missed our pass mark (tenfold, with differences under 50% off and 85% right in sign). No transition metal's rate was checked, nor the slowing at low pressure. These rates aren't in the simulation.", "Ru(dmbd)(CO)3": {"fastest_at_400_°C": "Ru(dmbd)(CO)3 → Ru(dmbd)(CO)2 + CO", "log10 of a ceiling on the calculated channels' forward rate per second at 200, 300 and 400 °C": {"ωB97M-V": [0.7, 3.8, 5.8], "PBE0-D3(BJ)": [-1.4, 2.1, 4.5], "r²SCAN-D4": [-1.9, 1.7, 4.2], "ωB97M(2)": [-1.0, 2.4, 4.8], "CCSD(T)": [0.2, 3.4, 5.5]}}, "O3": {"fastest_at_400_°C": "O3 → O2 + O", "log10 of a ceiling on the calculated channels' forward rate per second at 200, 300 and 400 °C": {"ωB97M-V": [0.5, 1.8, 2.7], "PBE0-D3(BJ)": [0.5, 1.8, 2.7], "r²SCAN-D4": [-1.4, 0.2, 1.4], "ωB97M(2)": [0.3, 1.6, 2.5], "CCSD(T)": [-1.6, 0.1, 1.3]}}}}, "simulated_growth": {"about": "Simulated every 25 °C. Growth is the metal's atoms a nm² in the last cycle, and counts from 0.15. It's unlimited, as in chemical vapour deposition, if it's over 30 or if a dose of the precursor by itself still deposits over a quarter as much after 200 to 1,900 s of it, on the shared steps, which lack any traps or routes that this cycle's add. That deposit may then still be changing, by tenfold or more. What one reactant deposits otherwise is named at about that share, and etching is a net loss of the metal. Such rates assume an endless supply of gas. Self-limited growth needn't be saturated, since the cycle may clear the residues that stop a reactant by itself. A window is where growth is self-limited, the metal's share of the deposit is within 9 at.% of the film's, the precursor doesn't go on depositing with its residues, and no foreign solid is named. One is named only if it's favoured at the end of every dose (in unlimited growth, of the precursor's), among the elements and the incomplete set of compounds, nearly all binary, that were calculated. The face also has to hold over one atom a nm² of each of its foreign elements, even if only in whole ligands, so a solid may be favoured within a window too. Of several, the one that gains most for each of its atoms is named, though another may be more stable. Where the cycles swing, and no solid passes that test in all of them, one that passes it in over half of them is named. All four functionals put every checked deposition from a halide, a carbonyl or RuO4 too far uphill, by about half of its enthalpy's mean size, so a lack of growth, or etching, may be false even where they agree.", "doubt": "The precursor's carbon has no sink in the model's main runs, so any that stays shuts the face, and limits the growth by assumption. A lack of deposition by the precursor alone, or a window's upper end, is therefore no sign that it's stable. In the other limit, if its carbon can also become graphite with no barrier, which may be too easy, the precursor alone first goes on depositing at 275 °C in rev-vdW-DF2. Only bare C atoms and chains become graphite, so any other fragments can jam the face, and delay that by over 100 K. At 250 °C in rev-vdW-DF2 the cycles don't settle, but swing, and their mean is given. Such swings need the model's uniform layer, and may not be real. Whether rev-vdW-DF2 has a window rests on which adsorbates are assumed to crowd each other.", "rev-vdW-DF2": {"outcomes": {"50 to 150 °C": "no growth of Ru, with solid RuO2 favoured", "175 °C": "self-limited growth", "200 to 225 °C": "no growth of Ru, with solid RuO2 favoured", "250 °C": "self-limited growth, with solid RuO2 favoured", "275 to 650 °C": "self-limited growth"}, "°C": [100, 150, 200, 250, 300, 350, 400], "Ru in a cycle": [0, 0, 0, 0.21, 3.4, 3.4, 3.7], "Ru from the precursor alone, with no sink for its carbon": [0.0057, 0, 0, 0, 0, 0, 0.035], "the same if its residues can form solids": [0.0057, 0, 0, 0, 0, 0, 0.06], "Ru from the precursor alone, if its residues can form solids, and its carbon graphite, with no barrier": [0.013, 0, 0, 0.0069, 3.7, 5.2, 38], "where_the_layer_swings_from_cycle_to_cycle_so_that_the_last_ones'_mean_is_given": "250 °C", "C left in broken ligands by its first dose": [9.9, 16, 17, 18, 17, 17, 17], "at_150_°C_where_the_cycles_give_no_growth": {"left_on_each_nm2": {"O*": 16, "CHCCC*": 3.5, "CH2C(C)CC*": 0.35, "RuO(dmbd)*": 0.16}, "most_limiting_step": "The face is still slowly filling with C and O, of which the doses remove less than they bring."}}, "r²SCAN+rVV10": {"outcomes": {"50 to 175 °C": "no growth of Ru, with solid RuO2 favoured", "200 °C": "self-limited growth", "225 to 300 °C": "no growth of Ru, with solid RuO2 favoured", "325 to 525 °C": "self-limited growth", "550 to 625 °C": "self-limited growth; the precursor by itself deposits more if its residues can form RuC (which is unstable to its elements at 300 °C, and so stands for an impure film)", "650 °C": "self-limited growth"}, "°C": [100, 150, 200, 250, 300, 350, 400], "Ru in a cycle": [0, 0, 1.1, 0, 0, 3.4, 3.5], "Ru from the precursor alone, with no sink for its carbon": [0.008, 0, 0, 0, 0, 0, 0.0066], "Ru from the precursor alone, if its residues can form solids, and its carbon graphite, with no barrier": [0.0092, 0, 0, 0, 3.7, 4.0, 9.9], "C left in broken ligands by its first dose": [10, 12, 18, 18, 18, 17, 17], "at_175_°C_where_the_cycles_give_no_growth": {"left_on_each_nm2": {"O*": 16, "CH2C(C)CC*": 3.0, "CHCCC*": 0.43}, "most_limiting_step": "The face is still slowly filling with C and O, of which the doses remove less than they bring."}}, "optB88-vdW": {"outcomes": {"50 to 175 °C": "no growth of Ru, with solid RuO2 favoured", "200 °C": "self-limited growth, with solid RuO2 favoured", "225 to 600 °C": "self-limited growth", "625 to 650 °C": "self-limited growth; the precursor by itself deposits more if its residues can form RuC (which is unstable to its elements at 300 °C, and so stands for an impure film)"}, "°C": [100, 150, 200, 250, 300, 350, 400], "Ru in a cycle": [0, 0, 0.55, 3.4, 3.4, 3.4, 3.7], "Ru from the precursor alone, with no sink for its carbon": [0, 0, 0, 0, 0, 0.011, 0.17], "the same if its residues can form solids": [0, 0, 0, 0, 0, 0.012, 0.24], "Ru from the precursor alone, if its residues can form solids, and its carbon graphite, with no barrier": [0, 0, 0, 0, 3.6, 4.8, 28], "C left in broken ligands by its first dose": [10, 17, 17, 17, 17, 17, 17], "at_175_°C_where_the_cycles_give_no_growth": {"left_on_each_nm2": {"O*": 16, "CHCCC*": 3.8, "CH2C(C)CC*": 0.18, "RuO(dmbd)*": 0.12}}}, "RPBE": {"outcomes": {"50 to 75 °C": "no growth of Ru, with solid C favoured", "100 to 175 °C": "no growth of Ru, with solid RuO2 favoured", "200 to 500 °C": "self-limited growth", "525 to 650 °C": "etching"}, "°C": [100, 150, 200, 250, 300, 350, 400], "Ru in a cycle": [0, 0, 2.2, 2.1, 1.8, 1.1, 0.29], "Ru from the precursor alone, with no sink for its carbon": [0, 0, 0, 0, 0, 0, 0], "Ru from the precursor alone, if its residues can form solids, and its carbon graphite, with no barrier": [0, 0, 0.59, 4.9, 51, 190, 560], "C left in broken ligands by its first dose": [6.9, 11, 12, 11, 8.9, 5.8, 4.1], "at_175_°C_where_the_cycles_give_no_growth": {"left_on_each_nm2": {"O*": 14, "CHCCC*": 2.2, "RuO(dmbd)*": 1.1}, "most_limiting_step": "The face is still slowly filling with C and O, of which the doses remove less than they bring."}}, "rev-vdW-DF2, if every adsorbate crowds every other": {"50 to 225 °C": "no growth of Ru, with solid RuO2 favoured", "250 to 375 °C": "no growth of Ru, with solid C favoured", "400 °C": "no growth of Ru, with solid C favoured; the precursor by itself deposits more if its residues can form RuC (which is unstable to its elements at 300 °C, and so stands for an impure film)", "425 to 500 °C": "unlimited growth, with solid C favoured; the precursor by itself deposits more if its residues can form RuC (which is unstable to its elements at 300 °C, and so stands for an impure film)", "525 °C": "self-limited growth, with solid C favoured; the precursor by itself deposits more if its residues can form RuC (which is unstable to its elements at 300 °C, and so stands for an impure film)", "550 to 650 °C": "etching; the precursor by itself deposits more if its residues can form RuC (which is unstable to its elements at 300 °C, and so stands for an impure film)"}}, "one_simulated_cycle": {"about": "Cycle 3 of rev-vdW-DF2's simulation at 325 °C, on each nm². Only the largest amounts are given.", "doses": [{"dose": "Ru(dmbd)(CO)3", "gases_given_off_less_taken_up": {"H2(g)": 14, "CO(g)": 9.1, "CO2(g)": 4.6, "Ru(dmbd)(CO)3(g)": -3.4, "H2O(g)": 0.018}, "left_after_its_purge": {"O*": 7.7, "CH2C(C)CC*": 2.5, "CHCCC*": 0.9, "CHCC*": 0.26}}, {"dose": "O3", "gases_given_off_less_taken_up": {"O2(g)": 23000000, "O3(g)": -16000000, "CO2(g)": 17, "H2(g)": 2.8, "H2O(g)": 0.33}, "left_after_its_purge": {"O*": 16}}]}, "simulated_window_up_to_400_°C": {"rev-vdW-DF2": "175 and 275 to 400 °C", "r²SCAN+rVV10": "200 and 325 to 400 °C", "optB88-vdW": "225 to 400 °C", "RPBE": "200 to 400 °C", "agreement": "All have one, and share 325 to 400 °C.", "rev-vdW-DF2, if every adsorbate crowds every other": "none", "what the precursor's own deposition leaves of each window if its carbon can also become graphite with no barrier": {"rev-vdW-DF2": "175 °C", "r²SCAN+rVV10": "200 °C", "optB88-vdW": "225 to 250 °C", "RPBE": "none"}, "caveat": "Within rev-vdW-DF2's window, a long dose of the precursor by itself favours solid C. It might go on decomposing on that solid, which the model can't show, so a real window may end far lower.", "solids_within_a_cycle": "At 325 °C rev-vdW-DF2 favours solid C after Ru(dmbd)(CO)3, by 1.00 eV an atom; and RuO2 after O3, by 0.78 eV an atom. The model keeps such atoms on top, for another dose to remove, so a real film may be less pure, or that solid.", "self-limited growth, without the window's other conditions": {"rev-vdW-DF2": "175 and 250 to 400 °C", "r²SCAN+rVV10": "200 and 325 to 400 °C", "optB88-vdW": "200 to 400 °C", "RPBE": "200 to 400 °C"}}}